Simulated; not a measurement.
{"formula": "Na3GeTe3", "space_group": "P2_1/c", "property": "electric field gradients and quadrupole couplings", "method": {"name": "r²SCAN+rVV10", "program": "dft", "known_error": "In our tests on 74 crystals, 83 quadrupole couplings of various elements lay typically 10% from the measured ones, and within 25% four times in five, though small ones can be far off."}, "notes": ["The gradients are for atoms at rest. Vzz is the tensor's principal value of largest size. A coupling is the size of eQVzz/h, for the isotope's tabulated quadrupole moment Q (Stone, IAEA, INDC(NDS)-0833, 2021). A site's number counts its element's sites in the structure's order.", "Spin–orbit coupling is left out, which can move the gradients at and beside Te. In our tests it moved some heavy elements' by next to nothing, and Bi's in Bi₂Se₃ by over half.", "The remaining notes are on the crystal's structure and ground state.", "The gap in r²SCAN+rVV10 is typically 20 to 30% too narrow, by our tests."], "caution": "Some of these results are doubtful; see the notes after them.", "structure": {"cell": {"a": 8.829, "b": 12.828, "c": 8.876, "beta": 119.94}, "sites": [["Na", "4e", 0.0066, 0.1539, 0.0236], ["Na", "4e", 0.232, 0.0606, 0.528], ["Na", "4e", 0.4677, 0.7284, 0.2198], ["Ge", "4e", 0.3471, 0.0096, 0.9647], ["Te", "4e", 0.1586, 0.6244, 0.2282], ["Te", "4e", 0.2501, 0.1987, 0.8641], ["Te", "4e", 0.3413, 0.529, 0.7464]], "relaxed_in": "r²SCAN+rVV10", "starting_structure": "a calculated one from the Materials Project"}, "values": {"sites": {"Na1": {"Vzz_1e21_V_per_m2": 0.76, "asymmetry": 0.67, "Vzz_axis": "at 87° to its shortest bond (to Te)", "isotope": "23Na", "quadrupole_coupling_size_MHz": 1.92, "highest_NQR_line_MHz": 1.03}, "Na2": {"Vzz_1e21_V_per_m2": 0.49, "asymmetry": 0.96, "Vzz_axis": "at 89° to its shortest bond (to Te)", "isotope": "23Na", "quadrupole_coupling_size_MHz": 1.24, "highest_NQR_line_MHz": 0.706}, "Na3": {"Vzz_1e21_V_per_m2": -1.06, "asymmetry": 0.18, "Vzz_axis": "towards a neighbouring Te", "isotope": "23Na", "quadrupole_coupling_size_MHz": 2.68, "highest_NQR_line_MHz": 1.35}, "Ge": {"Vzz_1e21_V_per_m2": -3.81, "asymmetry": 0.22, "isotope": "73Ge", "quadrupole_coupling_size_MHz": 18.1, "highest_NQR_line_MHz": 3.0}, "Te1": {"Vzz_1e21_V_per_m2": 53.2, "asymmetry": 0.16}, "Te2": {"Vzz_1e21_V_per_m2": 51.7, "asymmetry": 0.08}, "Te3": {"Vzz_1e21_V_per_m2": 50.2, "asymmetry": 0.15}}}, "ground_state": {"method": "r²SCAN+rVV10", "program": "dft", "energy_above_hull_meV_per_atom": 11, "magnetic_order": "none"}, "notes_on_the_results": {"notes": ["Where the asymmetry is near 1, Vzz's sign and axis say little.", "The remaining notes are on the crystal's structure and ground state.", "Learned potentials relaxed some other structures of this formula and put them higher, and DFT didn't calculate them, so one may still be lower."]}, "run_times": {"this_property": ["r²SCAN+rVV10 single point with electric field gradients (28 atoms, 48 k-points): 33 s on 16 vCPUs (AMD EPYC)."]}}